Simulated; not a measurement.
{"material": "amorphous As₂₅Ge₇Sb₆Te₆₂", "family": "infrared chalcogenide glasses", "design": {"base": "Te", "second": "Sb", "second_percent": 6, "third": "Ge", "third_percent": 7, "fourth": "As", "fourth_percent": 25}, "nominal_atomic_percent": {"As": 25.0, "Ge": 7.0, "Sb": 6.0, "Te": 62.0}, "method": "One cell of this glass, which learned potentials quenched from the melt and DFT then relaxed. One cell's values scatter about the glass's. The melts were cooled under a load, which was chosen to bring six trial glasses near their measured densities. So fast a quench leaves more disorder than a real glass has, and the composition may really crystallise or unmix. VASP then calculated the cells in r²SCAN+rVV10 at one k-point, without spin. A cell counts as relaxed if no force is over 0.15 eV/Å. A learned potential proposes how the ions follow a strain or a field, and directions in which it slides are pinned. That can leave one cell's modulus a fifth too high. The moduli are Voigt's averages, an upper bound. Neighbours are counted within 0.4 Å of the sum of their covalent radii but not across four-membered rings, and their means are over the atoms. The mean bond length averages each kind of bond's median. The formation energy is from the elements' crystals and molecules, whose runs had their own cutoff and k-meshes, with no correction. The electrons' responses are plain r²SCAN's. The spectrum is of independent electrons on a finer mesh, with the empty bands raised by HSE06's shift. Tauc's line is fitted where α is 100,000 to 400,000 per cm. The index is at 1550 nm, from that spectrum alone. The index leaves out the defects' absorption, below the Tauc gap or under 0.25 eV in r²SCAN. A nearly gapless cell's index can be a fifth from the others'.", "check_against_measurements": {"summary": "Against measurements on chalcogenide films and glasses, this method's mean error, and its root-mean-square error in a change, were: density 3% low and 4% (32 cases, and 1 with no value); Young's modulus 14% low and 20% (32 cases); index 7% high and 11% (18 cases); dielectric constant κ 4% high and 24% (8 cases, and 2 with no value); Tauc gap 22% low and 29% (27 cases). Over amorphous materials of all sorts, they were 1% high and 2% for 50 bond lengths, and 1% high and 13% for 53 coordination numbers. Between like materials the Tauc gap did no better than predicting no change. There were too few cases to judge dielectric constant κ. No formation energy or thermal conductivity was compared.", "properties": {"density": {"bar": "met", "least_change_taken_as_resolved": "10%"}, "Young's modulus": {"bar": "missed, with an error in a change of 20%, against a bar of 13% and 44% for predicting no change", "least_change_taken_as_resolved": "22%"}, "refractive index": {"bar": "missed, with an error in a change of 11%, against a bar of 3.5% and 22% for predicting no change", "least_change_taken_as_resolved": "13%"}, "mean bond length": {"bar": "missed, with an error in a change of 2.7% among films, against a bar of 2% and 22% for predicting no change", "least_change_taken_as_resolved": "4%"}, "mean coordination number": {"bar": "missed, with an error in a change of 13% (15% among films), against a bar of 10% and 69% for predicting no change", "least_change_taken_as_resolved": "17%"}}, "failed": {"Tauc gap, between like materials": "an error in a change of 29%, against a bar of 9% and 24% for predicting no change"}}, "atoms_in_the_cell": {"As": 24, "Ge": 7, "Sb": 6, "Te": 60}, "density_g_per_cm3": 5.577, "youngs_modulus_gpa": 22.337, "mean_coordination": 2.474, "mean_bond_length_angstrom": 2.701, "formation_energy_ev_per_atom": 0.077, "refractive_index": 4.595, "tauc_gap_ev": 0.628, "bulk_modulus_gpa": 16.15, "shear_modulus_gpa": 8.798, "hse06_gap_between_levels_at_gamma_ev": 0.364, "failures": ["It gave no response to a field. Its gap in r²SCAN is under 0.25 eV, which is too narrow for a finite field."], "structure_from_the_learned_potential": {"cubic_cell_side_angstrom": 14.622, "positions_angstrom": {"As": [[5.817, 6.548, 8.326], [7.299, 6.736, 10.272], [6.97, 8.749, 5.104], [0.626, 13.906, 7.663], [6.768, 1.296, 4.07], [7.747, 7.207, 6.885], [14.499, 0.52, 2.901], [5.367, 14.609, 0.447], [8.928, 8.755, 8.391], [13.699, 4.692, 6.872], [10.767, 13.139, 8.649], [5.714, 3.269, 2.952], [13.255, 8.695, 11.792], [0.456, 0.722, 12.214], [14.045, 13.822, 0.86], [12.421, 6.124, 0.846], [4.594, 0.077, 4.284], [14.61, 11.796, 4.547], [1.806, 13.014, 5.693], [1.793, 4.782, 10.421], [13.004, 13.612, 4.16], [14.098, 6.675, 12.932], [14.087, 6.445, 8.6], [8.821, 5.026, 9.264]], "Ge": [[4.28, 3.796, 4.933], [6.936, 11.911, 6.673], [8.735, 7.496, 1.294], [6.004, 1.96, 13.688], [4.402, 0.714, 6.695], [6.368, 6.709, 3.894], [7.319, 0.082, 1.977]], "Sb": [[5.219, 8.664, 13.641], [13.22, 8.279, 6.791], [9.078, 13.9, 12.243], [10.08, 3.246, 6.64], [0.907, 8.942, 10.334], [14.26, 6.829, 3.286]], "Te": [[3.381, 9.267, 2.64], [4.238, 3.819, 10.587], [4.393, 10.897, 0.63], [11.608, 8.693, 0.605], [10.61, 1.694, 4.361], [11.742, 10.826, 9.632], [2.137, 1.474, 7.76], [9.419, 8.936, 4.126], [9.363, 1.093, 0.674], [2.01, 5.981, 8.1], [9.152, 7.276, 13.242], [8.707, 13.803, 5.876], [1.041, 8.134, 5.371], [10.687, 6.948, 9.381], [6.821, 1.559, 11.19], [11.898, 5.868, 5.354], [8.159, 12.333, 2.654], [3.429, 12.457, 9.354], [5.426, 12.21, 4.392], [5.822, 9.828, 11.029], [1.788, 3.043, 4.779], [1.769, 11.001, 12.11], [11.055, 4.73, 13.73], [2.796, 10.9, 6.957], [4.411, 14.218, 11.743], [10.211, 5.239, 2.148], [1.582, 7.776, 1.19], [1.909, 4.823, 2.519], [7.79, 3.392, 0.288], [10.248, 10.118, 6.549], [13.872, 13.184, 11.253], [3.68, 1.826, 1.627], [11.663, 0.164, 10.589], [4.239, 8.493, 9.196], [0.184, 3.425, 0.559], [12.674, 9.322, 3.09], [5.57, 2.992, 7.061], [8.866, 0.983, 8.042], [13.051, 1.474, 13.684], [14.155, 10.151, 13.766], [3.673, 3.118, 13.699], [7.872, 4.659, 4.346], [14.262, 10.703, 8.314], [10.633, 11.827, 13.425], [13.071, 0.251, 6.453], [2.06, 6.62, 12.274], [10.764, 12.731, 1.413], [1.689, 14.073, 14.165], [6.382, 12.641, 12.986], [6.122, 6.579, 1.319], [12.882, 4.877, 11.481], [1.087, 12.024, 2.169], [9.278, 3.207, 11.111], [7.81, 9.731, 13.913], [5.889, 5.526, 12.089], [8.654, 12.181, 9.998], [5.708, 13.711, 8.3], [4.093, 6.387, 5.067], [12.309, 3.071, 8.4], [12.896, 2.651, 2.765]]}}, "structure_relaxed_by_dft": {"cubic_cell_side_angstrom": 14.711, "positions_angstrom": {"As": [[5.85, 6.763, 8.426], [7.389, 6.895, 10.361], [7.034, 8.927, 5.143], [0.54, 14.086, 7.624], [6.866, 1.334, 4.122], [7.797, 7.331, 6.896], [14.652, 0.564, 2.891], [5.548, 0.118, 0.432], [9.03, 8.879, 8.376], [13.754, 4.55, 7.022], [10.718, 12.982, 8.767], [5.928, 3.432, 3.072], [13.487, 8.748, 12.036], [0.432, 0.591, 12.173], [14.217, 13.814, 0.921], [12.404, 6.035, 0.807], [4.614, 0.239, 4.215], [14.593, 11.944, 4.556], [1.731, 13.163, 5.653], [1.97, 4.812, 10.46], [13.048, 13.796, 4.08], [14.297, 6.666, 13.054], [14.272, 6.245, 8.77], [8.8, 5.123, 9.228]], "Ge": [[4.391, 3.926, 5.03], [6.837, 11.937, 6.447], [8.844, 7.562, 1.329], [6.152, 2.095, 13.758], [4.48, 0.745, 6.675], [6.372, 6.87, 3.931], [7.472, 0.141, 1.988]], "Sb": [[5.255, 8.767, 13.865], [13.139, 8.166, 7.15], [9.27, 13.911, 12.354], [9.977, 3.06, 6.688], [0.987, 9.05, 10.481], [14.145, 6.569, 3.59]], "Te": [[3.333, 9.33, 2.787], [4.478, 3.949, 10.597], [4.31, 10.983, 0.691], [11.828, 8.694, 0.555], [10.648, 1.69, 4.377], [11.755, 10.769, 9.875], [2.133, 1.525, 7.632], [9.48, 9.034, 4.146], [9.512, 1.165, 0.686], [2.095, 6.076, 8.159], [9.223, 7.432, 13.35], [8.759, 13.743, 5.674], [0.769, 8.191, 5.527], [10.719, 6.99, 9.398], [6.984, 1.633, 11.265], [11.936, 5.769, 5.473], [8.204, 12.396, 2.609], [3.373, 12.569, 9.272], [5.235, 12.416, 4.278], [5.979, 9.871, 11.238], [1.845, 3.192, 4.873], [1.726, 11.198, 12.208], [11.083, 4.831, 13.548], [2.701, 11.049, 6.949], [4.392, 14.41, 11.708], [10.296, 5.351, 2.263], [1.733, 7.573, 1.452], [2.117, 4.486, 2.273], [7.975, 3.477, 0.362], [10.412, 10.183, 6.559], [13.851, 13.102, 11.364], [3.516, 2.045, 1.578], [11.622, 0.049, 10.61], [4.427, 8.857, 9.176], [14.626, 3.305, 0.24], [12.902, 9.075, 3.132], [5.548, 3.052, 7.221], [8.794, 0.732, 7.959], [13.054, 1.48, 13.461], [14.487, 10.073, 14.091], [3.766, 3.194, 13.675], [7.825, 4.765, 4.509], [14.243, 10.657, 8.467], [10.762, 11.867, 13.617], [13.058, 0.309, 6.406], [2.175, 6.624, 12.372], [10.843, 12.743, 1.535], [1.69, 14.204, 14.221], [6.051, 12.867, 13.322], [6.262, 6.612, 1.344], [13.02, 5.06, 11.408], [1.074, 12.017, 2.187], [9.401, 3.253, 11.044], [7.836, 9.881, 14.071], [5.988, 5.652, 12.182], [8.668, 12.09, 10.213], [5.766, 13.707, 8.265], [4.08, 6.529, 5.088], [12.265, 2.987, 8.487], [12.995, 2.618, 2.575]]}}, "run_times": ["melt and quench on a learned NEP in LAMMPS, and an anneal on PET-MAD-S 1.6, 6 runs (97 to 103 atoms): 1,102 to 1,328 s each on 4 vCPUs (AMD EPYC).", "r²SCAN+rVV10 relaxation in VASP, 6 runs (97 to 103 atoms): 876 to 3,012 s each on 16 vCPUs (AMD EPYC, Intel Xeon).", "r²SCAN response to a field in VASP, with no result, 3 runs: 60 to 14,228 s each on 16 vCPUs (AMD EPYC, Intel Xeon).", "r²SCAN+rVV10 elastic constants in VASP, 6 runs (97 to 103 atoms): 1,189 to 2,687 s each on 16 vCPUs (AMD EPYC, Intel Xeon).", "HSE06 levels in VASP, 4 runs (97 to 103 atoms): 212 to 338 s each on 16 vCPUs (AMD EPYC, Intel Xeon).", "r²SCAN optical spectrum in VASP, 4 runs (97 to 103 atoms): 566 to 767 s each on 16 vCPUs (AMD EPYC).", "r²SCAN response to a field in VASP (103 atoms): 4,338 s on 16 vCPUs (AMD EPYC).", "r²SCAN+rVV10 force constants in VASP (103 atoms): 546 s on 16 vCPUs (Intel Xeon)."]}